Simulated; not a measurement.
{"formula": "BaNiRuAs2", "space_group": "I-4m2", "property": "plasma frequency and Fermi velocity", "method": {"name": "r²SCAN", "program": "The DFT code and BoltzTraP2 26.3.1", "known_error": "In our tests on 28 metals, its plasma frequencies missed the measured ones by 13% in the median and were mostly too high, most of all in the magnets Fe and FeSn, at 1.7 and 2.6 times the measured."}, "notes": ["BoltzTraP2 interpolated the bands from 180 irreducible k-points. The sums over the Fermi surface are at 300 K, without spin–orbit coupling. The plasma frequency is Drude's, unscreened. All electrons are taken to have one mean free path λ, which isn't calculated. Correlations that make electrons heavier are left out.", "These are the figures of the magnetic order that is given, and can change much with that order."], "caution": "The crystal's structure or ground state is in some doubt; see the notes after the results.", "values": {"plasma_frequency_eV": 3.69, "rms_fermi_velocity_1e5_m_per_s": 3.9, "resistivity_times_mean_free_path_1e-16_ohm_m2": 15.5, "lowest_plasma_frequency_eV": 3.01, "highest_plasma_frequency_eV": 3.99, "resistivity_times_mean_free_path_along_best_axis_1e-16_ohm_m2": 12.9, "resistivity_times_mean_free_path_along_worst_axis_1e-16_ohm_m2": 25.9, "spin_polarisation_of_current_percent": 2}, "structure": {"cell": {"a": 3.992, "c": 12.989}, "sites": [["Ba", "2a", 0, 0, 0], ["Ni", "2c", 0, 0.5, 0.25], ["Ru", "2d", 0, 0.5, 0.75], ["As", "4e", 0, 0, 0.3516]], "relaxed_in": "r²SCAN", "starting_structure": "a calculated one, made by putting other elements into a structure from the Materials Project or the Crystallography Open Database and relaxing it with the learned potential PET-OMat"}, "ground_state": {"method": "r²SCAN", "program": "dft", "energy_above_hull_meV_per_atom": 38, "magnetic_order": "ferromagnetic", "kind_of_order_is_decided_in_this_method": false}, "notes_on_the_results": {"notes": ["The plasma frequency is 3.99 eV in the ab plane and 3.01 along c, with a root mean square of 3.69.", "The resistivity times λ is 12.9 × 10⁻¹⁶ Ω m² in the ab plane and 25.9 along c, with a harmonic mean of 15.5.", "The mean plasma frequency is 2.64 eV for the majority spin and 2.58 eV for the minority spin, which add in squares. In these sums the two spins have 0.46 and 0.24 states per eV and atom, with root-mean-square velocities of 3.45 and 4.64 × 10⁵ m/s. With one relaxation time, the current's spin polarisation is 2%, in favour of the majority spin.", "The remaining notes are on the crystal's structure and ground state.", "The magnetic order is undecided, since the lowest states are too close to rank with confidence. DFT often gives a metal weak moments that the real one lacks, so this one's may not be real."]}, "run_times": {"this_property": ["r²SCAN single point with band energies (5 atoms, 864 k-points, bands at 87 k-points, spin-polarised): 32 s on 4 vCPUs (AMD EPYC).", "r²SCAN single point with band energies, 2 runs (5 atoms, 864 k-points, spin-polarised): 20 s (bands at 180 k-points) and 30 s (bands at 320 k-points) on 16 vCPUs.", "BoltzTraP2, band interpolation and Boltzmann transport, 2 runs (5 atoms, 7 bands): 5 s (87 irreducible k-points) and 7 s (180 irreducible k-points) on 4 vCPUs (AMD EPYC).", "Together these used 16 vCPU-minutes."]}}